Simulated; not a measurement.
{"formula": "Ag2GeBr4", "space_group": "Fdd2", "property": "relaxed structure and formation energy", "method": {"name": "r²SCAN+rVV10", "program": "dft"}, "notes": ["A learned potential took the relaxation's first steps, and DFT finished it. No distortion of lower symmetry was looked for, except any that an order of spins or orbitals brings, so the crystal may be unstable against one.", "The hull is built from a list of measured and predicted phases of these elements, in the same method. Most of those were relaxed by a learned potential and then loosely by DFT, which in a few left the potential's cell as it was.", "In our tests the cohesive energies of 22 transition metals missed by 0.4 eV per atom on average, and a compound carries its elements' errors in proportion.", "A label such as Br1 counts that element's sites, in the structure's order.", "The formation energy is relative to fcc Ag, diamond Ge and solid Br₂.", "Our list of phases has no other structure of this formula, so none was compared.", "r²SCAN+rVV10 puts Cu's and Ag's filled d levels too high, so such a compound's gap is typically 1 to 2 eV too narrow, and can close."], "caution": "Some of these results are doubtful; see the notes after them.", "structure": {"cell": {"a": 13.21, "b": 14.013, "c": 8.128}, "sites": [["Ag", "16b", 0.014, 0.2503, 0], ["Ge", "8a", 0, 0, 0.2757], ["Br", "16b", 0.1247, 0.4218, 0.989], ["Br", "16b", 0.1249, 0.4121, 0.5002]], "relaxed_in": "r²SCAN+rVV10", "before_relaxation": {"source": "a calculated one from the Alexandria database", "space_group": "Fdd2", "cell": {"a": 13.853, "b": 14.122, "c": 8.734}, "sites": [["Ag", "16b", 0.0623, 0.2151, 0], ["Ge", "8a", 0, 0, 0.2831], ["Br", "16b", 0.1004, 0.4009, 0.9832], ["Br", "16b", 0.1025, 0.389, 0.5109]]}}, "values": {"formation_energy_eV_per_atom": -0.463, "energy_above_hull_meV_per_atom": 27, "cohesive_energy_eV_per_atom": 2.8, "band_gap_eV": 2.32, "gap_is_direct": false, "least_direct_gap_eV": 2.36, "density_g_per_cm3": 5.37, "volume_Å3_per_atom": 26.87, "magnetic_order": "none", "dimensions_of_bonding": 3, "is_polar": true, "nearest_neighbours_Å": {"Ge–Br": 2.63, "Ag–Br": 2.8}, "neighbours": {"Ag": "6 Br at 2.80 to 3.00 Å [AgBr₆ octahedron, angles 84 to 97°]", "Ge": "6 Br (2 at 2.63, 2 at 2.82 and 2 at 3.04 Å) [GeBr₆ octahedron, uneven bonds, angles 85 to 98°]", "Br1": "1 Ge at 2.63 Å and 3 Ag (1 at 2.81, 1 at 2.82 and 1 at 2.89 Å)", "Br2": "3 Ag (1 at 2.80, 1 at 2.92 and 1 at 3.00 Å) and 2 Ge at 2.82 and 3.04 Å"}, "shortest_distances_of_other_pairs_Å": {"Ag–Ge": 3.49}, "lowest_mixture_of_other_formulas": [{"formula": "AgBr", "space_group": "Fm-3m", "share_of_atoms": 0.571, "formation_energy_eV_per_atom": -0.436, "structure_is_from": "the Materials Project"}, {"formula": "GeBr2", "space_group": "P2_1/c", "share_of_atoms": 0.429, "formation_energy_eV_per_atom": -0.563, "structure_is_from": "the Materials Project"}], "energy_above_that_mixture_meV_per_atom": 27}, "notes_on_the_results": {"notes": ["The crystal's relaxation moved far from the starting structure.", "Through its 6 Br, Ag shares a face with 1 Ge, edges with 2 Ag and 2 Ge, and corners with 8 Ag (Ag–Br–Ag 126 to 135°) and 2 Ge. Through its 6 Br, Ge shares faces with 2 Ag, edges with 4 Ag, and corners with 4 Ag and 4 Ge (Ge–Br–Ge 126°).", "No moments survive from a start with parallel spins.", "The band gap is indirect, from Γ to a point near k = (0.29, 0, 0). At their nearest, the two edges' k-points lie 0.14 Å⁻¹ apart. The least direct gap lies at a point near k = (0.29, 0, 0). Here k is in the reciprocal axes of the conventional cell."], "on_the_method": {"known_error": "On compounds with a large volume per atom in our tests, it missed measured formation enthalpies by 0.06 eV per atom and volumes by 1.7% on average. Its competing phases and elements may have used any of our builds. Put on one zero, their energies agreed within 0.13 meV per atom in nine of ten, but about one magnetic run in fifty ended in another state."}}, "run_times": {"relaxation_and_ground_state": ["The learned potential PET-MAD, first guess at the structure, which DFT may not use (14 atoms): 9 s on 4 vCPUs (AMD EPYC).", "r²SCAN+rVV10 single point (14 atoms, 3×3×3 k-mesh, spin-polarised): 15 s on 4 vCPUs (AMD EPYC).", "r²SCAN+rVV10 single point (14 atoms, 5×5×5 k-mesh): 9 s on 16 vCPUs (Intel Xeon).", "r²SCAN+rVV10 relaxation, 2 runs (14 atoms, 3×3×3 k-mesh): 6 s (2 steps) and 20 s (12 steps) on 16 vCPUs.", "r²SCAN+rVV10 single point with band energies (14 atoms, 3×3×3 k-mesh, bands at 65 k-points): 9 s on 16 vCPUs (AMD EPYC).", "r²SCAN+rVV10 single point with band energies (14 atoms, 3×3×3 k-mesh, bands at 21 k-points): 15 s on 4 vCPUs (AMD EPYC).", "Together these used 14 vCPU-minutes."]}}